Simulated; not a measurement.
{"formula": "SrPdV2O8", "space_group": "P-3m1", "property": "spin–orbit splittings at the band edges", "method": {"name": "r²SCAN with spin–orbit coupling", "program": "dft", "known_error": "In our tests on 11 semiconductors with no atom heavier than tellurium, r²SCAN's split-off energies were typically 5% under the measured ones (in Carrier and Wei, arXiv:cond-mat/0403409), while its gaps are usually too narrow, and its spin splittings have had only one test against measurement (Sakano et al., arXiv:1205.3005)."}, "notes": ["The bands, and so the gap, were made self-consistent with spin–orbit coupling, with no atom moved.", "The crystal has an inversion, which with time reversal keeps every level twofold, so no band's spins are split.", "Coordinates of k are in the reciprocal axes of the conventional cell.", "The remaining notes are on the crystal's structure and ground state.", "In our tests on compounds of Rh, Ir, Pd, Pt or Au with oxygen or a halogen, the gap in r²SCAN was typically 30 to 50% narrower than HSE06's, which may itself be too wide."], "values": {"r²SCAN_gap_without_the_coupling_eV": 1.93, "r²SCAN_gap_with_the_coupling_eV": 1.93, "valence_top_at": "L", "conduction_bottom_at": "near k = (0.25, 0.25, 0)", "valence_spin_splitting_meV": 0, "valence_spin_splitting_coefficient_α_eV_Å": 0, "conduction_spin_splitting_meV": 0, "conduction_spin_splitting_coefficient_α_eV_Å": 0}, "structure": {"cell": {"a": 5.498, "c": 6.756}, "sites": [["Sr", "1a", 0, 0, 0], ["Pd", "1b", 0, 0, 0.5], ["V", "2d", "1/3", "2/3", 0.2482], ["O", "2d", "1/3", "2/3", 0.0063], ["O", "6i", 0.1583, 0.8417, 0.3158]], "relaxed_in": "r²SCAN", "starting_structure": "a calculated one from the Alexandria database"}, "ground_state": {"method": "r²SCAN", "program": "dft", "energy_above_hull_meV_per_atom": 70, "magnetic_order": "none"}, "notes_on_the_results": {"notes": ["Without the coupling, neither edge is a threefold level that lies clear of the other bands, so no split-off energy is given."]}, "run_times": {"this_property": ["r²SCAN+SOC single point with band energies (12 atoms, 72 k-points, with a search for the band edges over many further k-points): 9 s on 16 vCPUs (AMD EPYC)."]}}